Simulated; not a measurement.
{"formula": "Li2HgZnF6", "space_group": "R3", "property": "relaxed structure and formation energy", "method": {"name": "r²SCAN", "program": "dft", "known_error": "On oxides and halides in our tests, it missed measured formation enthalpies by 0.07 eV per atom and volumes by 1% on average. Its competing phases and elements may have used any of our builds. Put on one zero, their energies agreed within 0.13 meV per atom in nine of ten, but about one magnetic run in fifty ended in another state."}, "notes": ["A learned potential took the relaxation's first steps, and DFT finished it. No distortion of lower symmetry was looked for, except any that an order of spins or orbitals brings, so the crystal may be unstable against one.", "The values with spin–orbit coupling rest on a further run, with no atom moved. All the others leave it out.", "The hull is built from a list of measured and predicted phases of these elements, in the same method. Most of those were relaxed by a learned potential and then loosely by DFT, which in a few left the potential's cell as it was.", "A label such as Li1 counts that element's sites, in the structure's order.", "The formation energy is relative to bcc Li, solid Hg, hcp Zn and F₂ molecules.", "Our list of phases has no other structure of this formula, so none was compared.", "The gap of a halide in r²SCAN is typically 25 to 35% too narrow, by our tests.", "With spin–orbit coupling a gap in r²SCAN is usually too narrow, so it needn't be nearer the real one than the gap without."], "structure": {"cell": {"a": 5.257, "c": 13.915}, "sites": [["Li", "3a", 0, 0, 0], ["Li", "3a", 0, 0, 0.4894], ["Hg", "3a", 0, 0, 0.2181], ["Zn", "3a", 0, 0, 0.7015], ["F", "9b", 0.0117, 0.3271, 0.0919], ["F", "9b", 0.0184, 0.6059, 0.2645]], "relaxed_in": "r²SCAN", "before_relaxation": {"source": "a calculated one from the Alexandria database", "space_group": "R3", "cell": {"a": 5.369, "c": 14.377}, "sites": [["Li", "3a", 0, 0, 0], ["Li", "3a", 0, 0, 0.4906], ["Hg", "3a", 0, 0, 0.214], ["Zn", "3a", 0, 0, 0.7014], ["F", "9b", 0.007, 0.3262, 0.0941], ["F", "9b", 0.0208, 0.6141, 0.2676]]}}, "values": {"formation_energy_eV_per_atom": -2.5, "energy_above_hull_meV_per_atom": 30, "cohesive_energy_eV_per_atom": 3.54, "band_gap_eV": 3.08, "gap_is_direct": true, "least_direct_gap_eV": 3.08, "density_g_per_cm3": 5.89, "volume_Å3_per_atom": 11.1, "magnetic_order": "none", "formation_energy_with_spin_orbit_eV_per_atom": -2.494, "band_gap_with_spin_orbit_eV": 2.96, "least_direct_gap_with_spin_orbit_eV": 2.96, "dimensions_of_bonding": 3, "is_polar": true, "nearest_neighbours_Å": {"Li–F": 1.93, "Zn–F": 2.0, "Hg–F": 2.22}, "neighbours": {"Li1": "6 F (3 at 1.93 and 3 at 2.12 Å) [LiF₆ octahedron, angles 81 to 98°]", "Li2": "6 F (3 at 1.96 and 3 at 2.14 Å) [LiF₆ octahedron, angles 76 to 101°]", "Hg": "6 F (3 at 2.22 and 3 at 2.44 Å) [HgF₆ octahedron, angles 74 to 112°]", "Zn": "6 F (3 at 2.00 and 3 at 2.10 Å) [ZnF₆ octahedron, angles 78 to 105°]", "F1": "2 Li at 1.96 and 2.12 Å, 1 Zn at 2.00 Å and 1 Hg at 2.44 Å", "F2": "2 Li at 1.93 and 2.14 Å, 1 Zn at 2.10 Å and 1 Hg at 2.22 Å"}, "shortest_distances_of_other_pairs_Å": {"Li–Zn": 2.95, "Li–Hg": 3.04, "Hg–Zn": 3.68, "Li–Li": 3.73}, "lowest_mixture_of_other_formulas": [{"formula": "LiF", "space_group": "Fm-3m", "share_of_atoms": 0.4, "formation_energy_eV_per_atom": -3.171, "structure_is_from": "the Materials Project"}, {"formula": "HgF2", "space_group": "Fm-3m", "share_of_atoms": 0.3, "formation_energy_eV_per_atom": -1.614, "structure_is_from": "the Materials Project"}, {"formula": "ZnF2", "space_group": "P4_2/mnm", "share_of_atoms": 0.3, "formation_energy_eV_per_atom": -2.591, "structure_is_from": "the Materials Project"}], "energy_above_that_mixture_meV_per_atom": 30}, "notes_on_the_results": {"notes": ["Through its 6 F, Li1 shares a face with 1 Hg, edges with 3 Zn, and corners with 6 Li (Li–F–Li 133 to 147°) and 3 Hg. Through its 6 F, Li2 shares a face with 1 Zn, edges with 3 Hg, and corners with 6 Li (Li–F–Li 133 to 147°) and 3 Zn. Through its 6 F, Hg shares a face with 1 Li, edges with 3 Li, and corners with 3 Li and 6 Zn. Through its 6 F, Zn shares a face with 1 Li, edges with 3 Li, and corners with 3 Li and 6 Hg.", "No moments survive from a start with parallel spins.", "The band gap is direct, at Γ."]}, "run_times": {"relaxation_and_ground_state": ["The learned potential PET-MAD, first guess at the structure, which DFT may not use (10 atoms): 13 s on 4 vCPUs (Intel Xeon).", "r²SCAN single point, 3 runs (10 atoms): from 10 s (4×4×4 k-mesh) to 17 s (7×7×7 k-mesh) on 4 vCPUs (Intel Xeon), summing to 40 s.", "r²SCAN relaxation (10 atoms, 98 k-points, 7 steps): 17 s on 4 vCPUs (Intel Xeon).", "r²SCAN single point with band energies, 2 runs (10 atoms, 98 k-points): 9 s (bands at 3 k-points) and 19 s (bands at 90 k-points) on 4 vCPUs (Intel Xeon).", "r²SCAN+SOC single point with band energies (10 atoms, 4×4×4 k-mesh, bands at 10 k-points): 19 s on 4 vCPUs (Intel Xeon).", "r²SCAN+SOC single point with band energies (10 atoms, 4×4×4 k-mesh, with a search for the band edges over many further k-points): 6 s on 16 vCPUs (Intel Xeon).", "Together these used 9.4 vCPU-minutes."]}}